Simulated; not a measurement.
{"formula": "Fe4Rh4Pt5", "space_group": "I4/m", "property": "relaxed structure and formation energy", "method": {"name": "r²SCAN", "program": "dft", "known_error": "On magnetic metals in our tests, it missed measured formation enthalpies by 0.08 eV per atom and volumes by 2% on average. Its competing phases and elements may have used any of our builds. Put on one zero, their energies agreed within 0.13 meV per atom in nine of ten, but about one magnetic run in fifty ended in another state."}, "notes": ["A learned potential took the relaxation's first steps, and DFT finished it. No distortion of lower symmetry was looked for, except any that an order of spins or orbitals brings, so the crystal may be unstable against one.", "The values with spin–orbit coupling rest on a further run, with no atom moved and the spins started along c. All the others leave it out.", "The hull is built from a list of measured and predicted phases of these elements, in the same method. Most of those were relaxed by a learned potential and then loosely by DFT, which in a few left the potential's cell as it was.", "In our tests the cohesive energies of 22 transition metals missed by 0.4 eV per atom on average, and a compound carries its elements' errors in proportion.", "The states at the Fermi level are averaged over about 0.1 eV.", "A label such as Pt1 counts that element's sites, in the structure's order.", "The formation energy is relative to ferromagnetic bcc Fe, fcc Rh and fcc Pt.", "Our list of phases has no other structure of this formula, so none was compared.", "r²SCAN puts the magnetic metals Cr, Fe and Co too low in energy beside many of their compounds, so one that has been made can seem unstable, most of all where that element is among its competing phases. In our tests, the formation energies of CoSb, Co₂P, Zr₂Co, HfCo₂, FeGe, FeSi and Cr₃Si lay about 0.1 to 0.2 eV per atom above measured ones, but those of Pt's alloys with Cr or Fe (CrPt₃, FePt, FePt₃ and Fe₃Pt) lay about as far below.", "The magnetic orders were compared without spin–orbit coupling, which is strong on Rh, and can change which is lowest.", "r²SCAN can give a metal moments that are too large, or that the real one lacks, and can choose the wrong order."], "caution": "Some of these results are doubtful; see the notes after them.", "structure": {"cell": {"a": 9.74, "c": 3.874}, "sites": [["Fe", "8h", 0.1435, 0.2342, 0], ["Rh", "8h", 0.0842, 0.614, 0], ["Pt", "2a", 0, 0, 0], ["Pt", "8h", 0.306, 0.4472, 0]], "relaxed_in": "r²SCAN", "before_relaxation": {"source": "a calculated one from the Alexandria database", "space_group": "I4/m", "cell": {"a": 9.791, "c": 3.881}, "sites": [["Fe", "8h", 0.1492, 0.2336, 0], ["Rh", "8h", 0.0811, 0.6163, 0], ["Pt", "2a", 0, 0, 0], ["Pt", "8h", 0.3047, 0.453, 0]]}}, "values": {"formation_energy_eV_per_atom": -0.21, "energy_above_hull_meV_per_atom": 51, "cohesive_energy_eV_per_atom": 5.5, "band_gap_eV": 0.0, "states_at_fermi_level_per_eV_per_atom": 0.77, "unenhanced_sommerfeld_coefficient_mJ_per_K2_per_mol_of_atoms": 1.81, "density_g_per_cm3": 14.55, "volume_Å3_per_atom": 14.14, "magnetic_order": "ferromagnetic", "kind_of_order_is_decided_in_this_method": false, "net_moment_μB_per_formula_unit": 18.27, "formation_energy_with_spin_orbit_eV_per_atom": -0.202, "band_gap_with_spin_orbit_eV": 0.0, "states_at_fermi_level_with_spin_orbit_per_eV_per_atom": 0.77, "dimensions_of_bonding": 3, "is_polar": false, "nearest_neighbours_Å": {"Fe–Pt": 2.61, "Fe–Rh": 2.64}, "neighbours": {"Fe": "6 Pt at 2.61 to 2.75 Å, 4 Rh (2 at 2.64, 1 at 2.67 and 1 at 2.78 Å) and 2 Fe at 2.85 Å [cuboctahedron]", "Rh": "4 Fe (2 at 2.64, 1 at 2.67 and 1 at 2.78 Å), 3 Pt (1 at 2.70 and 2 at 2.71 Å) and 5 Rh (4 at 2.75 and 1 at 2.76 Å) [cuboctahedron]", "Pt1": "4 Fe at 2.68 Å and 8 Pt at 2.75 Å [cuboctahedron]", "Pt2": "5 Fe (1 at 2.61, 2 at 2.67 and 2 at 2.75 Å), 3 Rh (1 at 2.70 and 2 at 2.71 Å) and 4 Pt (2 at 2.75 and 2 at 2.77 Å) [cuboctahedron]"}, "lowest_mixture_of_other_formulas": [{"formula": "FeRhPt2", "space_group": "P4/mmm", "share_of_atoms": 0.769, "formation_energy_eV_per_atom": -0.27, "structure_is_from": "OQMD"}, {"formula": "FeRh", "space_group": "Pm-3m", "share_of_atoms": 0.231, "formation_energy_eV_per_atom": -0.235, "structure_is_from": "the Materials Project"}], "energy_above_that_mixture_meV_per_atom": 51}, "notes_on_the_results": {"notes": ["The magnetic order is undecided, since the lowest states are too close to rank with confidence."]}, "run_times": {"relaxation_and_ground_state": ["The learned potential PET-OMat, first guess at the structure, which DFT may not use (13 atoms): 9 s on 4 vCPUs (AMD EPYC).", "r²SCAN single point, 2 runs (13 atoms): 16 s (48 k-points, spin-polarised) and 31 s (320 k-points, light settings) on 4 vCPUs (Intel Xeon).", "r²SCAN single point, 16 runs (spin-polarised): from 8 s (13 atoms, 320 k-points, light settings) to 1.9 min (26 atoms, 324 k-points) on 16 vCPUs, summing to 9.7 min.", "r²SCAN relaxation, 2 runs (spin-polarised): 17 s (13 atoms, 320 k-points, 7 steps) and 36 s (26 atoms, 108 k-points, 5 steps) on 16 vCPUs (AMD EPYC).", "r²SCAN single point with band energies (13 atoms, 648 k-points, bands at 195 k-points, spin-polarised): 54 s on 16 vCPUs (Intel Xeon).", "r²SCAN single point with density of states (13 atoms, 162 k-points, 1,296-point k-mesh for the density of states, spin-polarised): 14 s on 16 vCPUs (AMD EPYC).", "r²SCAN+SOC single point with density of states (13 atoms, 162 k-points, 1,296-point k-mesh for the density of states): 92 s on 16 vCPUs (Intel Xeon).", "Together these used 3.6 vCPU-hours."]}}